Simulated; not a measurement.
{"formula": "EuIBr", "space_group": "Pnma", "property": "relaxed structure and formation energy", "method": {"name": "r²SCAN+rVV10", "program": "our DFT code", "known_error": "On compounds with a large volume per atom in our tests, it missed measured formation enthalpies by 0.06 eV per atom and volumes by 1.7% on average. Its competing phases and elements may have used any of our builds. Put on one zero, their energies agreed within 0.13 meV per atom in nine of ten, but about one magnetic run in fifty ended in another state."}, "notes": ["A learned potential took the relaxation's first steps, and DFT finished it. No distortion of lower symmetry was looked for, except any that an order of spins or orbitals brings, so the crystal may be unstable against one.", "The values with spin–orbit coupling rest on a further run, with no atom moved and the spins started along c. All the others leave it out. In our tests on six compounds, our DFT code and VASP differed by 0.01 eV per atom on average in the coupling's effect on the formation energy.", "The hull is built from a list of measured and predicted phases of these elements, in the same method. Most of those were relaxed by a learned potential and then loosely by DFT, which in a few left the potential's cell as it was.", "r²SCAN can make the volume of a compound of divalent Eu 5% too small.", "With spin–orbit coupling a gap in r²SCAN+rVV10 is usually too narrow, so it needn't be nearer the real one than the gap without.", "r²SCAN+rVV10 can choose the wrong magnetic order, or give one to a crystal that really has none."], "values": {"formation_energy_eV_per_atom": -2.123, "energy_above_hull_meV_per_atom": 0, "cohesive_energy_eV_per_atom": 3.9, "band_gap_eV": 1.06, "gap_is_direct": false, "least_direct_gap_eV": 1.08, "density_g_per_cm3": 6.22, "volume_Å3_per_atom": 31.92, "magnetic_order": "ferromagnetic", "kind_of_order_is_decided_in_this_method": true, "net_moment_μB_per_formula_unit": 7.0, "formation_energy_with_spin_orbit_eV_per_atom": -2.106, "band_gap_with_spin_orbit_eV": 0.79, "dimensions_of_bonding": 3, "is_polar": false, "nearest_neighbours_Å": {"Eu–Br": 3.1, "Eu–I": 3.47}, "neighbours": {"Eu": "4 Br (2 at 3.10 and 2 at 3.16 Å) and 5 I (2 at 3.47, 2 at 3.51 and 1 at 3.53 Å)", "I": "5 Eu (2 at 3.47, 2 at 3.51 and 1 at 3.53 Å)", "Br": "4 Eu (2 at 3.10 and 2 at 3.16 Å)"}, "lowest_mixture_of_other_formulas": [{"formula": "EuBr2", "space_group": "P4/n", "share_of_atoms": 0.5, "formation_energy_eV_per_atom": -2.329, "structure_is_from": "the Materials Project"}, {"formula": "EuI2", "space_group": "Pnma", "share_of_atoms": 0.5, "formation_energy_eV_per_atom": -1.856, "structure_is_from": "the Materials Project"}], "energy_above_that_mixture_meV_per_atom": -31}, "measured": ["Measured at an unlisted temperature: a = 8.372 Å, b = 4.740 Å and c = 9.799 Å (Liao et al., Acta Crystallographica E, 2004; COD 2203821). The relaxed volume is 1.5% smaller. In the measured cell, the relaxed fractional coordinates put every atom within 0.02 Å of its measured place.", "Measured: volume 32.41 Å³/atom (293 K, diffraction)."], "structure": {"cell": {"a": 8.339, "b": 4.743, "c": 9.686}, "sites": [["Eu", "4c", 0.2265, 0.25, 0.1291], ["I", "4c", 0.4734, 0.25, 0.8327], ["Br", "4c", 0.3554, 0.25, 0.4356]], "relaxed_in": "r²SCAN+rVV10", "before_relaxation": {"source": "a measured one from the Crystallography Open Database", "space_group": "Pnma", "cell": {"a": 8.372, "b": 4.74, "c": 9.799}, "sites": [["Eu", "4c", 0.2265, 0.25, 0.128], ["I", "4c", 0.4731, 0.25, 0.8327], ["Br", "4c", 0.3558, 0.25, 0.4358]]}}, "notes_on_the_results": {"notes": ["Through its 5 I and 4 Br, Eu shares faces with 4 Eu, edges with 8 Eu, and corners with 4 Eu.", "The formation energy is relative to distorted bcc Eu (antiferromagnetic in r²SCAN+rVV10), solid I₂ and solid Br₂.", "Learned potentials relaxed some other structures of this formula and put them higher, and DFT didn't calculate them. The nearest is in space group P3m1, and is estimated to lie about 65 meV per atom higher.", "The relaxed crystal is itself among the listed phases, one from the Materials Project, and the Materials Project or the COD lists a sample in its space group.", "The band gap is indirect, from the zone-boundary point k = (0.5, 0, 0) to Γ. Both edges of the gap belong to the majority spin. The least direct gap within one spin lies at Γ. r²SCAN puts europium's filled 4f states too high, so the real gap may be much wider than r²SCAN's. Here k is in the reciprocal axes of the conventional cell."]}, "run_times": {"relaxation_and_ground_state": ["Our DFT code, r²SCAN+rVV10 single point, 7 runs (12 atoms, spin-polarised): from 20 s to 30 s (both of those: 45 k-points, light settings) on 4 vCPUs (AMD EPYC), summing to 2.8 min.", "Our DFT code, r²SCAN+rVV10 single point, 13 runs (spin-polarised): from 11 s (12 atoms, 45 k-points, light settings) to 81 s (48 atoms, 28 k-points) on 16 vCPUs (AMD EPYC), summing to 5.7 min.", "Our DFT code, r²SCAN+rVV10 relaxation (12 atoms, 24 k-points, spin-polarised, 5 steps): 14 s on 16 vCPUs (AMD EPYC).", "Our DFT code, r²SCAN+rVV10 single point with band energies, 3 runs (12 atoms, spin-polarised): from 12 s (16 k-points, bands at 14 k-points) to 26 s (112 k-points, bands at 54 k-points) on 16 vCPUs (AMD EPYC), summing to 54 s.", "Our DFT code, r²SCAN+rVV10+SOC single point with band energies, 2 runs (12 atoms, 16 k-points): 2.2 min (bands at 14 k-points) and 11 min (with a search for the band edges over many further k-points) on 16 vCPUs (AMD EPYC).", "Together these used 5.6 vCPU-hours."]}}